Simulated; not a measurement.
{"formula": "BaYCuS3", "space_group": "P2_1/m", "property": "Bader charges", "method": {"name": "r²SCAN, with Bader's analysis of the density", "program": "our DFT code", "known_error": "In our tests on over 100 crystals, our DFT code's and VASP's mean charges of an element differed by 0.01 e in the median, and by about 0.3 e at most, in perchlorates, where our DFT code's match a calculation with all the electrons."}, "notes": ["Sites are numbered by element in the order of the structure's list, and are given only where an element's atoms differ by 0.05 e or more.", "A Bader charge is not an oxidation state: in a salt it's usually smaller, and in an alloy it also counts how the atoms share the space.", "Our own script averages the atoms' charges, and gives any maximum of the density on a bond between two like atoms of a non-metal or metalloid to those atoms.", "The remaining notes are on the crystal's structure and ground state.", "r²SCAN puts Cu's and Ag's filled d levels too high, so such a compound's gap is typically 0.6 to 1.1 eV too narrow, and can close."], "structure": {"cell": {"a": 8.549, "b": 3.998, "c": 8.855, "beta": 105.57}, "sites": [["Ba", "2e", 0.1936, 0.25, 0.2427], ["Y", "2e", 0.6731, 0.25, 0.1632], ["Cu", "2e", 0.083, 0.25, 0.5925], ["S", "2e", 0.1141, 0.25, 0.8621], ["S", "2e", 0.5502, 0.25, 0.8381], ["S", "2e", 0.7966, 0.25, 0.4774]], "relaxed_in": "r²SCAN", "starting_structure": "a calculated one from the Open Quantum Materials Database"}, "values": {"mean_charges_e": {"Ba": 1.48, "Y": 2.02, "Cu": 0.42, "S": -1.31}, "charges_of_unlike_sites_e": {"S1": -1.33, "S2": -1.42, "S3": -1.17}, "mean_basin_volumes_Å3": {"Ba": 26.3, "Y": 14.4, "Cu": 13.0, "S": 30.0}}, "ground_state": {"method": "r²SCAN", "program": "our DFT code", "energy_above_hull_meV_per_atom": 35, "magnetic_order": "none"}, "notes_on_the_results": {"notes": ["The remaining notes are on the crystal's structure and ground state.", "The crystal lies 35 meV per atom above another structure of this formula, one from the Materials Project in space group Cmcm."]}, "run_times": {"this_property": ["Our DFT code, r²SCAN single point with Bader charges (12 atoms, 144 k-points): 21 s on 4 vCPUs (AMD EPYC)."]}}